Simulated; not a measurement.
{"material": "amorphous Ti₆₄Nb₂₂Hf₁₄ oxide", "family": "optical oxide films and glasses", "design": {"base": "Ti", "second": "Hf", "second_percent": 14, "third": "Nb", "third_percent": 22, "fourth": null, "fourth_percent": 0}, "nominal_atomic_percent": {"Hf": 4.5, "Nb": 7.07, "O": 67.85, "Ti": 20.58}, "method": "One cell of this glass, which learned potentials quenched from the melt and DFT then relaxed. One cell's values scatter about the glass's. Springs kept the hot anions from pairing. So fast a quench leaves more disorder than a real glass has, and the composition may really crystallise or unmix. VASP then calculated the cells in r²SCAN+rVV10 at one k-point, without spin. A cell counts as relaxed if no force is over 0.15 eV/Å. A learned potential proposes how the ions follow a strain or a field, and directions in which it slides are pinned. That can leave one cell's modulus a fifth too high. The moduli are Voigt's averages, an upper bound. Neighbours are counted within 1.32 times the cation's usual distance to its three nearest anions, and their means are over the cations. The mean bond length averages each kind of bond's median. The formation energy is from the elements' crystals and molecules, whose runs had their own cutoff and k-meshes, with no correction. The electrons' responses are plain r²SCAN's. The spectrum is of independent electrons on a finer mesh, with the empty bands raised by HSE06's shift. Tauc's line is fitted where α is 30,000 to 200,000 per cm, and no gap is given where it ends well below the cells' lowest transitions. The index is at 633 nm, from ε∞ in a finite field, with that spectrum's dispersion.", "check_against_measurements": {"summary": "Against measurements on dense films and bulk glasses of oxides and oxynitrides, this method's mean error, and its root-mean-square error in a change, were: density 1% low and 5% (45 cases); Young's modulus 18% low and 21% (29 cases); index 1% high and 3% (34 cases); dielectric constant κ 3% low and 37% (76 cases); Tauc gap 13% low and 23% (31 cases, and 1 with no value). Over amorphous materials of all sorts, they were 1% high and 2% for 50 bond lengths, and 1% high and 13% for 53 coordination numbers. No formation energy or thermal conductivity was compared.", "properties": {"density": {"bar": "met", "least_change_taken_as_resolved": "12%"}, "Young's modulus": {"bar": "missed, with an error in a change of 21% (23% among films), against a bar of 11% and 64% for predicting no change", "least_change_taken_as_resolved": "26%"}, "refractive index": {"bar": "missed, with an error in a change of 4.1% among films, against a bar of 3.5% and 19% for predicting no change", "least_change_taken_as_resolved": "7%"}, "dielectric constant κ": {"bar": "missed, with an error in a change of 37% (45% among films), against a bar of 15% and 90% for predicting no change", "least_change_taken_as_resolved": "57%"}, "Tauc gap": {"bar": "missed, with an error in a change of 23%, against a bar of 9% and 39% for predicting no change", "least_change_taken_as_resolved": "26%"}, "mean bond length": {"bar": "missed, with an error in a change of 2.7% among films, against a bar of 2% and 22% for predicting no change", "least_change_taken_as_resolved": "4%"}, "mean coordination number": {"bar": "missed, with an error in a change of 13% (15% among films), against a bar of 10% and 69% for predicting no change", "least_change_taken_as_resolved": "17%"}}}, "atoms_in_the_cell": {"Hf": 5, "Nb": 6, "O": 67, "Ti": 21}, "density_g_per_cm3": 5.102, "youngs_modulus_gpa": 128.526, "mean_coordination": 5.938, "mean_bond_length_angstrom": 1.984, "formation_energy_ev_per_atom": -3.259, "bulk_modulus_gpa": 109.488, "shear_modulus_gpa": 49.268, "failures": [], "structure_from_the_learned_potential": {"cubic_cell_side_angstrom": 10.467, "positions_angstrom": {"Hf": [[1.731, 9.63, 0.269], [3.608, 4.086, 0.381], [2.401, 5.775, 7.812], [1.187, 10.232, 3.661], [8.987, 10.146, 5.477]], "Nb": [[1.46, 7.553, 5.467], [10.319, 2.42, 10.27], [3.611, 8.114, 2.239], [2.665, 2.638, 5.491], [5.727, 9.829, 7.356], [8.815, 9.869, 2.237]], "O": [[6.958, 6.879, 9.831], [4.914, 8.79, 6.072], [9.146, 3.859, 6.213], [5.492, 10.249, 0.804], [6.444, 3.784, 8.294], [7.199, 9.567, 9.109], [2.263, 4.132, 4.046], [2.679, 6.244, 5.72], [3.252, 2.605, 1.891], [4.427, 5.915, 7.779], [5.573, 1.523, 2.806], [5.561, 0.717, 5.522], [0.278, 9.952, 1.854], [5.225, 5.727, 4.719], [1.214, 2.569, 8.901], [1.543, 7.701, 7.455], [9.911, 6.367, 10.217], [4.862, 4.732, 2.099], [5.188, 5.124, 10.134], [10.216, 6.029, 2.387], [6.906, 1.343, 7.713], [7.688, 2.955, 3.229], [1.613, 7.719, 1.262], [1.803, 4.524, 1.444], [10.398, 6.647, 5.072], [8.454, 5.144, 4.2], [3.784, 3.002, 9.074], [7.488, 9.98, 3.799], [10.218, 3.444, 3.144], [5.331, 7.403, 1.359], [2.832, 10.119, 2.182], [7.302, 7.357, 4.485], [4.887, 8.83, 3.406], [8.102, 1.629, 5.549], [3.585, 8.603, 0.262], [2.064, 1.533, 3.922], [4.39, 3.07, 4.716], [9.609, 3.894, 0.655], [8.253, 1.056, 1.712], [2.846, 1.252, 6.702], [5.004, 8.583, 8.613], [2.215, 8.504, 3.98], [9.175, 2.724, 8.398], [9.262, 7.901, 7.946], [0.567, 2.538, 5.69], [9.633, 0.687, 10.1], [7.777, 6.156, 2.084], [7.222, 1.776, 10.089], [1.721, 10.221, 8.692], [0.047, 8.816, 9.79], [7.318, 9.35, 6.327], [9.588, 8.714, 3.776], [2.375, 5.598, 9.851], [5.155, 2.432, 0.487], [4.678, 0.752, 8.392], [0.413, 5.169, 7.848], [7.142, 6.007, 7.008], [0.561, 9.493, 5.765], [8.288, 8.681, 0.969], [2.326, 3.899, 6.879], [9.454, 0.044, 7.492], [3.239, 6.442, 2.887], [0.891, 1.9, 1.223], [3.028, 0.813, 10.441], [7.188, 4.032, 1.077], [9.887, 0.838, 4.011], [6.616, 3.652, 5.662]], "Ti": [[3.99, 4.948, 3.715], [6.273, 5.792, 1.087], [0.237, 3.526, 7.365], [9.462, 2.711, 4.646], [4.148, 0.97, 1.511], [8.845, 7.692, 9.68], [7.726, 2.987, 7.049], [5.58, 8.698, 10.354], [2.809, 1.332, 8.606], [0.251, 9.105, 7.955], [9.16, 6.816, 3.644], [8.639, 4.418, 2.269], [6.0, 5.697, 8.454], [6.229, 8.853, 4.65], [6.091, 2.063, 4.581], [5.647, 2.264, 9.099], [1.567, 3.101, 2.614], [6.84, 2.237, 1.533], [0.912, 6.124, 0.807], [6.935, 5.564, 5.295], [8.217, 0.598, 8.927]]}}, "structure_relaxed_by_dft": {"cubic_cell_side_angstrom": 10.471, "positions_angstrom": {"Hf": [[1.708, 9.658, 0.278], [3.622, 4.088, 0.396], [2.41, 5.771, 7.807], [1.182, 10.231, 3.663], [8.99, 10.14, 5.481]], "Nb": [[1.489, 7.559, 5.465], [10.304, 2.427, 10.26], [3.608, 8.129, 2.243], [2.659, 2.634, 5.48], [5.715, 9.844, 7.354], [8.814, 9.87, 2.233]], "O": [[6.978, 6.849, 9.847], [4.912, 8.807, 6.053], [9.141, 3.86, 6.213], [5.48, 10.262, 0.788], [6.446, 3.766, 8.284], [7.211, 9.554, 9.127], [2.26, 4.127, 4.049], [2.695, 6.237, 5.713], [3.248, 2.605, 1.9], [4.435, 5.9, 7.783], [5.579, 1.529, 2.806], [5.544, 0.766, 5.562], [0.267, 9.959, 1.855], [5.253, 5.735, 4.694], [1.196, 2.573, 8.893], [1.572, 7.71, 7.452], [9.931, 6.361, 10.212], [4.86, 4.74, 2.093], [5.205, 5.099, 10.128], [10.213, 6.02, 2.379], [6.903, 1.324, 7.727], [7.709, 2.962, 3.242], [1.6, 7.733, 1.257], [1.808, 4.526, 1.446], [10.426, 6.636, 5.079], [8.479, 5.135, 4.201], [3.773, 2.995, 9.087], [7.503, 9.974, 3.81], [10.228, 3.445, 3.15], [5.326, 7.41, 1.337], [2.815, 10.13, 2.188], [7.345, 7.358, 4.513], [4.911, 8.836, 3.393], [8.112, 1.62, 5.567], [3.563, 8.622, 0.269], [2.064, 1.524, 3.93], [4.388, 3.089, 4.714], [9.604, 3.893, 0.667], [8.229, 1.048, 1.727], [2.836, 1.251, 6.705], [5.009, 8.574, 8.606], [2.237, 8.516, 3.98], [9.164, 2.722, 8.404], [9.275, 7.894, 7.942], [0.572, 2.555, 5.683], [9.626, 0.688, 10.116], [7.77, 6.16, 2.101], [7.206, 1.767, 10.096], [1.695, 10.248, 8.708], [0.038, 8.823, 9.79], [7.306, 9.372, 6.325], [9.611, 8.719, 3.772], [2.387, 5.59, 9.851], [5.146, 2.436, 0.495], [4.669, 0.753, 8.403], [0.407, 5.193, 7.84], [7.146, 6.003, 7.016], [0.551, 9.479, 5.762], [8.294, 8.674, 0.97], [2.324, 3.9, 6.889], [9.455, 0.035, 7.496], [3.227, 6.45, 2.879], [0.872, 1.899, 1.218], [3.021, 0.82, 10.45], [7.18, 4.04, 1.089], [9.893, 0.84, 4.022], [6.635, 3.652, 5.661]], "Ti": [[3.986, 4.959, 3.712], [6.288, 5.806, 1.067], [0.244, 3.547, 7.352], [9.453, 2.713, 4.642], [4.137, 0.971, 1.508], [8.86, 7.684, 9.679], [7.739, 2.96, 7.058], [5.569, 8.706, 10.35], [2.8, 1.346, 8.603], [0.259, 9.105, 7.952], [9.2, 6.817, 3.67], [8.647, 4.439, 2.272], [6.007, 5.685, 8.462], [6.246, 8.833, 4.65], [6.085, 2.083, 4.585], [5.641, 2.263, 9.103], [1.562, 3.107, 2.599], [6.835, 2.245, 1.534], [0.928, 6.129, 0.805], [6.952, 5.551, 5.301], [8.217, 0.582, 8.937]]}}, "run_times": ["melt and quench on the learned potential PET-MAD-S 1.6 (with VASP's single points, to correct its pressure), 6 runs (99 to 103 atoms): 9,318 to 10,153 s each on 4 vCPUs (AMD EPYC).", "r²SCAN+rVV10 relaxation in VASP, 6 runs (99 to 103 atoms): 413 to 1,460 s each on 16 vCPUs (AMD EPYC, Intel Xeon).", "r²SCAN response to a field in VASP, 4 runs (99 to 103 atoms): 1,670 to 3,171 s each on 16 vCPUs (AMD EPYC, Intel Xeon).", "r²SCAN response to a field in VASP (again, by damped steps, as the Born charges had missed their sum rule) (103 atoms): 3,724 s on 16 vCPUs (Intel Xeon).", "r²SCAN+rVV10 force constants in VASP, 4 runs (99 to 103 atoms): 898 to 1,742 s each on 16 vCPUs (AMD EPYC).", "r²SCAN+rVV10 elastic constants in VASP, 6 runs (99 to 103 atoms): 1,043 to 2,663 s each on 16 vCPUs (AMD EPYC, Intel Xeon).", "HSE06 levels in VASP, 4 runs (99 to 103 atoms): 226 to 417 s each on 16 vCPUs (AMD EPYC, Intel Xeon).", "r²SCAN optical spectrum in VASP, 4 runs (99 to 103 atoms): 618 to 1,084 s each on 16 vCPUs (AMD EPYC, Intel Xeon)."]}